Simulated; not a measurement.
{"formula": "Ta3Mn8Zn", "space_group": "P3m1", "property": "plasma frequency and Fermi velocity", "method": {"name": "r²SCAN", "program": "The DFT code and BoltzTraP2 26.3.1", "known_error": "In our tests on 28 metals, its plasma frequencies missed the measured ones by 13% in the median and were mostly too high, most of all in the magnets Fe and FeSn, at 1.7 and 2.6 times the measured."}, "notes": ["BoltzTraP2 interpolated the bands from 1264 irreducible k-points. The sums over the Fermi surface are at 300 K, without spin–orbit coupling, averaged over magnetic domains. The plasma frequency is Drude's, unscreened. All electrons are taken to have one mean free path λ, which isn't calculated. Correlations that make electrons heavier are left out.", "These are the figures of the magnetic order that is given, and can change much with that order.", "The remaining notes are on the crystal's structure and ground state.", "A non-collinear magnetic order, of which none was calculated, may be lower.", "r²SCAN can give a metal moments that are too large, or that the real one lacks, and can choose the wrong order."], "caution": "The crystal's structure or ground state is in some doubt; see the notes after the results.", "values": {"plasma_frequency_eV": 1.46, "rms_fermi_velocity_1e5_m_per_s": 1.31, "resistivity_times_mean_free_path_1e-16_ohm_m2": 34.0, "lowest_plasma_frequency_eV": 0.99, "highest_plasma_frequency_eV": 2.1, "resistivity_times_mean_free_path_along_best_axis_1e-16_ohm_m2": 18.1, "resistivity_times_mean_free_path_along_worst_axis_1e-16_ohm_m2": 60.5}, "structure": {"cell": {"a": 4.942, "c": 7.901}, "sites": [["Ta", "1a", 0, 0, 0], ["Ta", "1a", 0, 0, 0.3596], ["Ta", "1b", "1/3", "2/3", 0.5059], ["Mn", "1c", "2/3", "1/3", 0.4297], ["Mn", "1c", "2/3", "1/3", 0.929], ["Mn", "3d", 0.495, 0.505, 0.1804], ["Mn", "3d", 0.8388, 0.1612, 0.6818], ["Zn", "1b", "1/3", "2/3", 0.8702]], "relaxed_in": "r²SCAN", "starting_structure": "a calculated one, made by putting other elements into a structure from the Materials Project or the Crystallography Open Database and relaxing it with the learned potential PET-OMat"}, "ground_state": {"method": "r²SCAN", "program": "dft", "energy_above_hull_meV_per_atom": 72, "magnetic_order": "antiferromagnetic"}, "notes_on_the_results": {"notes": ["The plasma frequency is 0.99 eV in the ab plane and 2.10 along c, with a root mean square of 1.46. On their own k-mesh, these sums have 0.66 states per eV and atom at the Fermi level.", "The resistivity times λ is 60.5 × 10⁻¹⁶ Ω m² in the ab plane and 18.1 along c, with a harmonic mean of 34.0.", "The remaining notes are on the crystal's structure and ground state.", "In its magnetic order, a distortion strains the crystal by up to 1.4% and shifts atoms by up to 0.09 Å, which is averaged out in the structure that is given."]}, "run_times": {"this_property": ["r²SCAN single point with band energies, 15 runs (24 atoms, 280 k-points, spin-polarised): from 1.8 min (bands at 70 k-points) to 4.3 min (bands at 252 k-points) on 16 vCPUs (AMD EPYC), summing to 43 min.", "BoltzTraP2, band interpolation and Boltzmann transport, 4 runs (24 atoms): from 7 s (24 bands, 70 irreducible k-points) to 18 s (26 bands, 1,264 irreducible k-points) on 4 vCPUs (AMD EPYC), summing to 42 s.", "Together these used 12 vCPU-hours."]}}